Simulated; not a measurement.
{"formula": "AgBiZrS4", "space_group": "Imma", "property": "Seebeck coefficient against doping and temperature", "of": {"carriers": "electrons"}, "method": {"name": "Boltzmann equation at a constant relaxation time, on r²SCAN's bands with spin–orbit coupling", "program": "The DFT code and BoltzTraP2 26.3.1", "known_error": "In our tests on 18 doped crystals with gaps under 1 eV in r²SCAN, it missed 76 measured coefficients by 24 μV/K in the median, and nine in ten by under 100."}, "notes": ["BoltzTraP2 interpolated the bands from 265 k-points that symmetry leaves distinct, and misses further points near the edges by about 1 meV.", "Each mass is that of one parabolic band with as many electrons and the same conductivity or Seebeck coefficient. Those are of the electrons alone, and count the undoped crystal's own among them.", "While one sign of carrier conducts, the coefficient depends on how the relaxation time changes with energy, and not on its length. The second set of values has scattering in proportion to the density of states, which in doped crystals missed measurements by more, nearly always falling short, and sometimes had the wrong sign.", "Doping only moves the Fermi level in the static crystal's bands, which is crude at 10²¹ per cm³. Phonon drag and polarons are left out, and whether the crystal can be so doped or so heated isn't calculated.", "The remaining notes are on the crystal's structure and ground state.", "r²SCAN puts Cu's and Ag's filled d levels too high, so such a compound's gap is typically 0.6 to 1.1 eV too narrow, and can close."], "caution": "Some of these results are doubtful; see the notes after them.", "values": {"net_doping_per_cm3": [1e+18, 1e+19, 1e+20, 1e+21], "seebeck_coefficient_microvolt_per_K": {"300 K": [-422, -236, -112, -24], "600 K": [-552, -357, -184, -48], "900 K": [-448, -417, -231, -72]}, "seebeck_coefficient_with_scattering_by_density_of_states_microvolt_per_K": {"300 K": [-345, -160, -32, -4], "600 K": [-454, -260, -101, -14], "900 K": [-440, -329, -153, -27]}, "seebeck_coefficient_by_axis_microvolt_per_K": {"a": {"300 K": [-436, -249, -125, -32], "600 K": [-572, -377, -201, -62], "900 K": [-540, -438, -250, -86]}, "b": {"300 K": [-421, -234, -110, -12], "600 K": [-546, -352, -177, -27], "900 K": [-503, -406, -218, -47]}, "c": {"300 K": [-388, -197, -46, 2], "600 K": [-476, -281, -101, -7], "900 K": [165, -317, -147, -42]}}, "conductivity_over_relaxation_time_1e18_per_ohm_m_s": {"300 K": [0.055, 0.53, 4.6, 31], "600 K": [0.046, 0.46, 4.2, 29], "900 K": [0.051, 0.4, 3.8, 27]}, "conductivity_over_relaxation_time_by_axis_1e18_per_ohm_m_s": {"a": {"300 K": [0.065, 0.65, 6.4, 56], "600 K": [0.063, 0.63, 6.2, 55], "900 K": [0.073, 0.6, 5.9, 51]}, "b": {"300 K": [0.076, 0.75, 6.4, 35], "600 K": [0.063, 0.62, 5.7, 32], "900 K": [0.064, 0.52, 4.9, 29]}, "c": {"300 K": [0.023, 0.21, 1.1, 1.4], "600 K": [0.012, 0.12, 0.76, 1.4], "900 K": [0.017, 0.071, 0.53, 1.4]}}, "undoped_seebeck_coefficient_microvolt_per_K": {"600 K": 34, "900 K": 20}, "undoped_seebeck_coefficient_with_scattering_by_density_of_states_microvolt_per_K": {"600 K": -274, "900 K": -179}, "undoped_seebeck_coefficient_by_axis_microvolt_per_K": {"a": {"600 K": -247, "900 K": -228}, "b": {"600 K": -273, "900 K": -182}, "c": {"600 K": 727, "900 K": 595}}, "undoped_conductivity_over_relaxation_time_1e18_per_ohm_m_s": {"600 K": 0.00092, "900 K": 0.032}, "undoped_conductivity_over_relaxation_time_by_axis_1e18_per_ohm_m_s": {"a": {"600 K": 0.00099, "900 K": 0.036}, "b": {"600 K": 0.00096, "900 K": 0.033}, "c": {"600 K": 0.00083, "900 K": 0.027}}, "undoped_carriers_of_each_sign_per_cm3": {"600 K": 9900000000000000.0, "900 K": 4e+17}, "fermi_level_above_the_conduction_band_bottom_eV": {"300 K": [-0.06, 0.01, 0.11, 0.36], "600 K": [-0.19, -0.07, 0.08, 0.35], "900 K": [-0.34, -0.17, 0.03, 0.33]}, "conductivity_mass_in_electron_masses": {"300 K": [0.52, 0.53, 0.61, 0.92], "600 K": [0.61, 0.62, 0.67, 0.96], "900 K": [0.7, 0.71, 0.74, 1.0]}, "seebeck_mass_in_electron_masses": {"300 K": [0.58, 0.6, 0.89, 0.79], "600 K": [0.79, 0.8, 0.9, 0.81], "900 K": [0.87, 0.87, 0.9, 0.82]}, "highest_power_factor_over_relaxation_time_1e10_W_per_m_K2_s": {"300 K": 6.3, "600 K": 15, "900 K": 23}, "doping_at_that_power_factor_per_cm3": {"300 K": 2e+20, "600 K": 2e+20, "900 K": 3e+20}, "seebeck_coefficient_at_that_power_factor_microvolt_per_K": {"300 K": -92, "600 K": -142, "900 K": -159}, "with_a_coefficient_of_at_least_100_microvolt_per_K": {"highest_power_factor_over_relaxation_time_1e10_W_per_m_K2_s": {"300 K": 6.2}, "doping_at_that_power_factor_per_cm3": {"300 K": 1e+20}, "seebeck_coefficient_at_that_power_factor_microvolt_per_K": {"300 K": -101}}, "gap_of_these_bands_eV": 0.88}, "structure": {"cell": {"a": 7.638, "b": 7.91, "c": 11.264}, "sites": [["Ag", "4e", 0, 0.25, 0.6313], ["Bi", "4a", 0, 0, 0], ["Zr", "4c", 0.25, 0.25, 0.25], ["S", "8h", 0, 0.0256, 0.2476], ["S", "8i", 0.2458, 0.25, 0.477]], "relaxed_in": "r²SCAN", "starting_structure": "a calculated one from the Alexandria database"}, "ground_state": {"method": "r²SCAN", "program": "dft", "energy_above_hull_meV_per_atom": 0, "magnetic_order": "none"}, "notes_on_the_results": {"notes": ["The undoped crystal's own electrons and holes change the coefficient by 10 μV/K or more up to 10¹⁸ per cm³ at 900 K, and the second set's often at heavier doping and lower temperature too. Those values hang on the gap, and on giving electrons and holes the same relaxation time. r²SCAN usually makes a gap too narrow. HSE06 gives these bands a gap of 1.32 eV.", "The bands have a gap of 0.88 eV, against a gap of 0.92 eV without spin–orbit coupling.", "Within 0.3 eV of their bottom, the conduction bands have minima at Γ (one valley) and at the zone-boundary point k = (0, 0, 1) (one valley, 0.12 eV higher). Here k is in the reciprocal axes of the conventional cell. Valleys with a barrier of under 15 meV between them count as one.", "The undoped values hang on the gap, and the coefficient above all on the assumption that electrons and holes have the same relaxation time. At 600 and 900 K the two sets disagree even in its sign, so the bands alone don't settle it. At 600 K they hold only for a perfect crystal, since a real one's defects can outnumber so few carriers. At 300 K the gap is too wide for the sums to give them.", "The values without an axis are for grains of all orientations side by side. It can conduct under 5% as well along c as it does at best, so the coefficient there is of little use, and a few carriers of the other sign can set it.", "The highest power factor is sought among the dopings of 10¹⁷ to 10²¹ per cm³ that give the coefficient the carriers' own sign, and leave the Fermi level within 0.5 eV of the gap. At 300 K its coefficient is under 100 μV/K in size, so the carriers' own conduction of heat would leave a poor thermoelectric."]}, "run_times": {"this_property": ["r²SCAN+SOC single point with band energies, 3 runs (14 atoms, 3×3×3 k-mesh): from 15 s (bands at 27 k-points) to 53 s (bands at 160 k-points) on 16 vCPUs (AMD EPYC), summing to 1.8 min.", "BoltzTraP2, band interpolation and Boltzmann transport (14 atoms, 10 bands, 265 irreducible k-points): 4 s on 4 vCPUs (AMD EPYC).", "BoltzTraP2, band interpolation and search for valleys (14 atoms, 10 bands, 265 irreducible k-points): 2 s on 4 vCPUs (AMD EPYC).", "Together these used 29 vCPU-minutes."]}}